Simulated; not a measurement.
{"step": "RuF5* + B* → RuF4* + BF*", "face": "Ru(0001)", "about": "Part of a network of reactions for the thermal atomic layer deposition of Ru on itself. The slab was cut from the crystal at rev-vdW-DF2's lattice (a = 2.711, c = 4.276 Å), and is 6.4 Å thick, with its lowest 50% of atoms held. In rev-vdW-DF2's tests of this slab with Cl, CO and an adatom, a finer k-mesh than the energies' moved an energy of adsorption by up to 0.01 eV (0.5%), a wider cell (where the site was the same) by 0.01 eV (0.6%), and more held layers by 0.07 eV (3.3%), where the percentages are of those energies' mean size.", "method": "Plane-wave PAW DFT in our DFT code. rev-vdW-DF2 made the structures and vibrations, from starts that learned potentials proposed, and r²SCAN+rVV10, optB88-vdW and RPBE are single points on those structures. optB88-vdW is close kin to rev-vdW-DF2, so their agreement shows little, and RPBE has no dispersion, so it binds large fragments too weakly. A star marks what is adsorbed. Each fragment is alone in its cell on a clean face, where a film that grows is crowded and rough. Energies are electronic, with no zero-point energy unless they say so. The slab is Ru64, with its lowest 32 atoms held, in a cell of 1.02 nm² by 22.5 Å, with a dipole correction. Its k-mesh is 2×2 shifted for structures and 3×3 shifted for energies, which are extrapolated from a Gaussian smearing of 0.2 eV. Each energy had a search for lower electronic states. rev-vdW-DF2's also tested for a magnet, and the other methods have spin only where it found one. Wavenumbers are with the slab held still, so by the reduced mass the stretch of a bond to one of its atoms is too low, by up to about half where that atom is much the lighter. Reactants and products are each at their lowest found, and apart, from runs that aren't among those timed here. For a metal complex that any cycle doses, a whole silane, H2, O2, O3 and N2O, that is only among the forms in which it lands from the gas. Atoms count as bonded within 1.22 times the sum of their covalent radii plus 0.1 Å, and hollows of different stacking aren't told apart.", "search": "The learned potential PET-MAD began 18 scans and 40 guesses with the bonds half made, and refined the lowest, which it also tried at 24 other places. Another learned potential climbed from 32 copies of the lowest tops. DFT tried 2 of the lowest paths, and a lower one may exist. Moves between sites and conformers are taken to be faster than the step. One calculator jumped between all these structures, which is the likely cause of any warning on its trajectory's energy.", "known_errors": ["Against 15 barriers of small molecules on Ru, Rh, Ir and NiAl, derived from measurements (three are those of functionals that match molecular beams, one of them RPBE), the mean absolute error was 0.41 eV (46% of the mean size) in rev-vdW-DF2, 0.50 (55%) in r²SCAN+rVV10, 0.35 (39%) in optB88-vdW and 0.16 (18%) in RPBE. On average rev-vdW-DF2 put the 7 from the gas 0.56 eV (77%) too low, the 5 splittings on the surface 0.29 eV (31%) too low and the 3 recombinations 0.28 eV (22%) too high. In rev-vdW-DF2, 29 differences between them of over 0.2 eV (0.87 on average) were 58% off, and 86% had the right sign. So rev-vdW-DF2 missed our pass mark (0.2 eV and 25%, with differences under 50% off and 85% right in sign). RPBE met it. Trends between faces are barely tested. No measured case had a halogen, a precursor or a large ligand, or was on Mo or a silicide.", "In all 26 whole reactions that were checked against tabulated enthalpies (of metal halides, carbonyls and RuO₄), all four methods put the way from the gaseous precursor to the film too far uphill, by a mean 1.6 to 1.9 eV a molecule (47% to 57% of the mean size). Their spread doesn't show this error, and how it's shared among the steps is unknown.", "A random 162 steps were searched again on PET-MAD alone, about three times as hard and from another seed. In rev-vdW-DF2 its top was over 0.1 eV lower (about 14% of a typical barrier) in 24, and that much higher in 11. Only 10 of the lower ones were converged saddles that lead to the products, and those were at most 0.5 eV lower.", "As a test of the program alone, VASP made r²SCAN+rVV10 single points on the same structures for 1099 steps of smaller fragments without spin. Its barriers differed from our DFT code's by a mean 0.004 eV (0.6% of their mean size), and by at most 0.03."], "outcome": "The top is a saddle that was converged on DFT's forces, with a negative curvature along its mode. DFT relaxations from its two sides gave the structures before and after it. Those could stop at 0.05 eV/Å, so either may be a shelf and no true minimum.", "top_above_the_reactants_eV": {"rev-vdW-DF2": 0.66, "r²SCAN+rVV10": 0.79, "optB88-vdW": 0.67, "RPBE": 0.68, "range": "0.13 eV, 19% of their mean size (0.13 eV without RPBE)"}, "reaction_energy_eV": {"rev-vdW-DF2": -1.69, "r²SCAN+rVV10": -1.57, "optB88-vdW": -1.76, "RPBE": -1.75, "range": "0.19 eV, 11% of their mean size (0.19 eV without RPBE)", "signs": "agree"}, "rates": {"about": "By transition-state theory, at kT/h over the highest in free energy of the top and the two sides, with no tunnelling, diffusion or count of equivalent paths. Where two fragments meet, a constant is per site, and is to be multiplied by both coverages. The adsorbate's atoms vibrate harmonically on a rigid slab, with imaginary modes and those under 50 cm⁻¹ raised to that, which understates the entropy of what is loosely bound.", "°C": [200, 300, 400], "forward": {"rev-vdW-DF2_zero_point_change_to_the_top_eV": -0.02, "rev-vdW-DF2_prefactor_over_the_top_at_300_°C_per_s": "3.4e+12", "log10_rate_constant_per_s": {"rev-vdW-DF2": [5.7, 6.9, 7.8], "r²SCAN+rVV10": [4.4, 5.8, 6.8], "optB88-vdW": [5.6, 6.8, 7.7], "RPBE": [5.5, 6.7, 7.6], "range": [1.3, 1.1, 1.0], "range_without_RPBE": [1.3, 1.1, 1.0]}}, "backward": {"rev-vdW-DF2_zero_point_change_to_the_top_eV": 0.0, "rev-vdW-DF2_prefactor_over_the_top_at_300_°C_per_s": "7.4e+11", "log10_rate_constant_per_s": {"rev-vdW-DF2": [-13.2, -8.8, -5.8], "r²SCAN+rVV10": [-13.3, -8.9, -5.8], "optB88-vdW": [-14.0, -9.5, -6.3], "RPBE": [-14.1, -9.6, -6.4], "range": [0.9, 0.8, 0.6], "range_without_RPBE": [0.8, 0.7, 0.5]}}}, "in_rev-vdW-DF2": {"apart": {"RuF5*": "Ru to 3 Ru; F to 1 Ru (×4)", "B*": "B to 3 Ru", "RuF4*": "Ru to 1 Ru; F to 1 Ru (×4)", "BF*": "B to 3 Ru"}, "along_the_path": {"before": {"eV_against_the_top_on_the_structures_mesh": -0.09, "parting_Ru1–F2_Å": 2.01, "forming_F2–B7_Å": 2.55, "bonded": "Ru to 4 Ru; F to 1 Ru (×4); B to 3 Ru"}, "top": {"eV_against_the_top_on_the_structures_mesh": 0.0, "parting_Ru1–F2_Å": 2.05, "forming_F2–B7_Å": 2.03, "bonded": "Ru to 3 Ru; F to 1 Ru (×4); B to 3 Ru"}, "after": {"eV_against_the_top_on_the_structures_mesh": -2.41, "parting_Ru1–F2_Å": 3.25, "forming_F2–B7_Å": 1.32, "bonded": "Ru to 3 Ru; F to 1 Ru (×3); B to 3 Ru"}}, "at_the_top": {"bonds_to_the_slab_Å": {"Ru1–Ru(s)": [2.53, 2.55, 3.02], "F2–Ru(s)": [2.28], "F3–Ru(s)": [2.12], "F5–Ru(s)": [2.12], "F6–Ru(s)": [2.1], "B7–Ru(s)": [2.0, 2.01, 2.1]}, "own_bonds_Å": {"Ru1–F2": 2.05, "Ru1–F3": 2.01, "Ru1–F4": 1.89, "Ru1–F5": 2.0, "Ru1–F6": 2.05}, "bader_charge_e": -1.24, "bader_charges_e": {"Ru1": 1.45, "F2": -0.6, "F3": -0.59, "F4": -0.52, "F5": -0.59, "F6": -0.6, "B7": 0.21}, "work_function_eV": {"clean": 5.3, "with_it": 6.49}, "d_band_centre_of_the_bonded_atoms_when_clean_eV": -1.46, "largest_move_of_a_slab_atom_Å": 0.14, "wavenumbers_cm-1": "149i 60 83 109 128 160 184 200 209 240 298 305 321 362 392 411 459 485 490 526 603", "structure_Å": "Ru1 0.00 0.00 2.14; F2 1.74 -1.08 2.35; F3 1.02 1.73 2.12; F4 -0.18 0.09 4.02; F5 -1.14 -1.65 2.12; F6 -1.73 1.09 2.09; B7 1.93 -2.77 1.24; Ru(s) -0.87 -1.16 0.07; Ru(s) 0.61 1.36 0.07; Ru(s) 1.96 -1.02 0.08; Ru(s) -2.12 1.26 0.03; Ru(s) 0.50 -3.52 0.04; Ru(s) 3.38 -3.47 0.06"}}, "notes": ["Past the top further bonds part, to give RuF3* + BF* + F*, so the path doesn't end at the equation's products, and any backward rate follows only from detailed balance."], "run_times": ["a search for a fragment's poses with the learned potential PET-MAD (70 atoms): 633 s on 16 vCPUs (AMD EPYC).", "a search for a step's saddles with the learned potential PET-MAD (71 atoms): 1,535 s on 16 vCPUs (AMD EPYC).", "rev-vdW-DF2 search for a saddle and its ends in our DFT code, with the learned potential PET-MAD choosing the steps (71 atoms): 1,021 s on 16 vCPUs (Intel Xeon).", "rev-vdW-DF2 relaxation of a slab in our DFT code (64 atoms): 29 s on 16 vCPUs (AMD EPYC).", "rev-vdW-DF2 single point on a slab in our DFT code, with a search for lower electronic states, 3 runs (64 to 71 atoms): 16 to 352 s each on 16 vCPUs (AMD EPYC).", "r²SCAN+rVV10 single point on a slab in our DFT code, with a search for lower electronic states, 2 runs (64 to 71 atoms): 130 to 440 s each on 16 vCPUs (AMD EPYC, Intel Xeon).", "optB88-vdW single point on a slab in our DFT code, with a search for lower electronic states, 2 runs (64 to 71 atoms): 32 to 43 s each on 16 vCPUs (AMD EPYC).", "RPBE single point on a slab in our DFT code, with a search for lower electronic states, 2 runs (64 to 71 atoms): 24 to 40 s each on 16 vCPUs (AMD EPYC).", "searches for saddles and their ends with a learned potential, and not DFT (71 atoms): 41 s on one shared H100.", "rev-vdW-DF2 force constants of an adsorbate by finite differences in our DFT code, 2 runs (71 atoms): 200 to 294 s each on 16 vCPUs (AMD EPYC)."]}